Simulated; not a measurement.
{"material": "amorphous SiO₂/largely crystalline HfO₂ with an oxide layer of Mo, at 10.9×10¹⁴ cations/cm²", "family": "thinner and thicker dipole layers between amorphous silica and largely crystalline hafnia", "design": {"dopant": "Mo", "codopant": null, "share": 50, "cations": 12}, "added_cations_1e14_per_cm2": {"Mo": 10.88}, "method": "Learned potentials made this structure. NEP89 quenched the two films, and PET-MAD relaxed them, and then, with every mass set to 25 u, melted the middle of the stack at 5000 K, held it at 3200 K for 4.5 ps, cooled it to 1400 K in 9 ps and then to 100 K, and relaxed it. r²SCAN at 500 eV (PAW, Γ point, dipole correction) then relaxed it for up to 12 steps, towards 0.12 eV/Å. Atoms tagged 0 stayed where the potentials put them, and those tagged 2 moved as one body. The undoped stacks' and crystalline oxides' values were calculated beforehand in the DFT code, with the same PAW files. A threshold shift is the vacuum step of a blank, which is the same stack with a layer of HfO₂, less this stack's. The blank's layer has as many cations as this one. What HSE06 adds to the blank is taken from a blank with eight. No cell was tested for whether bonds still join the silica to the hafnia.", "check_against_measurements": "At this dose the method failed its check. With La, Al and Y, mean shifts from the blank were 0.37 V off, where predicting no shift gives 0.29, though the three came out in the measured order. From the stack with no layer, which wasn't the check's zero, they were 0.20 V off. The measured values were interpolated or scaled from other doses, and the other elements and quantities are unchecked at this one. No measured shift was compared for Mo.", "limits": "There is no silicon channel, gate metal or fixed charge, and the layer was put at the interface by hand. The potentials have no explicit long-range electrostatics. PET-MAD's energies favour large dipoles more than r²SCAN's do, so it probably exaggerates differences between layers. The slab's free faces can set its gap. The melt's height is fixed by an assumed volume for each oxide, which the added thickness mostly repeats.", "note": "This is one small glass. Its step scatters from glass to glass by 0.6 to 1.2 V, depending on the layer, so only the mean of many is a prediction. A state's shares are as the DFT code divides it among the atoms, and another division would give other shares.", "zero_of_the_shifts": "The blank only adds HfO₂ to HfO₂, which should shift nothing, yet its vacuum step lies 0.41 ± 0.05 V from that of the stack with no layer, for an unknown cause. So the zero of these shifts is unsure by about that much, and those from the blank were mostly more negative than the measured ones.", "threshold_shift_of_all_cells_V": {"mean": -0.455, "standard_error": 0.092, "cells": 126, "mean_from_the_stack_with_no_layer": -0.041}, "r2SCAN": {"vacuum_step_hafnia_less_silica_eV": -0.374, "slab_gap_eV": 1.185, "highest_filled_state_shares": {"Si": 0.0, "O": 0.96, "Hf": 0.04, "Mo": 0.0}, "lowest_empty_state_shares": {"Si": 0.01, "O": 0.39, "Hf": 0.0, "Mo": 0.6}, "threshold_shift_V": -1.313, "largest_force_left_eV_per_angstrom": 0.115, "dopants": {"Mo": {"effective_coordination_number": 3.9, "oxygen_bond_angstrom": 1.773, "share_of_its_oxygens_on_Si": 0.09, "share_of_its_oxygens_on_Hf": 0.5}}, "Si_O_Si_bridges": 46, "oxygens_on_one_Si": 4, "O_O_bonds": 0}, "structure_from_the_learned_potentials": {"cell_angstrom": [10.5, 10.5, 33.0], "elements": "Si O Si O O O O O O Si O O O O Si Si O Si O Si O O O O Si O Si Si O O Si O O Si Si Si O O O Si O Si O O O Si Si Si Si O O O O O O O O O O O Si Si O O Si O O Si O O O O Hf O O O O O O O O O O O Hf Hf Hf O Hf O O O O O Hf Hf O O Hf O Hf O O O Hf O O O O Hf Hf O O Hf O O O O Hf Hf O O Hf Hf O O Hf O O Hf O O O Hf Hf O O O Hf O Hf O Hf O O O Mo O O Mo O O O O O O Mo Mo O O Mo Mo O O O Mo O Mo O O Mo Mo O O O Mo O O O O O Mo O O O O O O O O O O", "tags": "111010101100101011100001100001100000100110101101111001101110001000011100111121222112111212221112212122221211222122212111211211122111122112212222111111111111111111111111111111111111111111111111", "positions_angstrom": [[5.814, 8.285, 12.956], [10.31, 1.014, 10.244], [3.831, 9.891, 11.527], [9.895, 1.526, 6.205], [6.146, 2.762, 12.294], [2.95, 8.216, 5.483], [4.325, 8.907, 12.73], [3.954, 6.67, 8.908], [8.636, 1.99, 12.13], [9.897, 1.054, 11.818], [7.539, 0.433, 5.436], [5.524, 9.154, 5.408], [2.406, 0.052, 11.892], [8.316, 4.594, 7.848], [8.069, 9.459, 11.43], [4.426, 3.384, 8.731], [3.424, 2.396, 12.581], [7.234, 4.424, 9.022], [1.943, 2.324, 10.505], [0.412, 2.685, 6.748], [1.203, 8.597, 7.394], [1.874, 0.763, 8.372], [1.94, 2.366, 6.332], [7.247, 5.752, 9.916], [6.866, 7.123, 10.587], [10.326, 4.081, 6.183], [7.068, 9.426, 5.878], [8.041, 10.284, 8.478], [0.317, 2.795, 8.377], [6.01, 8.041, 9.572], [2.11, 1.652, 11.99], [9.375, 7.399, 7.428], [2.1, 6.208, 6.977], [9.219, 7.242, 5.811], [4.06, 9.236, 6.138], [2.875, 1.327, 7.182], [9.04, 6.836, 13.752], [3.12, 4.274, 8.402], [8.546, 5.795, 5.486], [7.601, 3.133, 11.707], [6.861, 9.457, 12.509], [1.636, 7.568, 6.204], [8.228, 7.925, 10.94], [5.764, 4.244, 8.378], [7.6, 3.259, 10.093], [4.77, 2.222, 11.654], [8.265, 1.59, 6.314], [4.485, 8.176, 9.089], [0.746, 6.886, 10.585], [4.576, 3.047, 10.288], [7.712, 10.285, 10.058], [0.289, 7.352, 5.278], [3.415, 0.221, 6.139], [10.141, 5.972, 11.372], [3.67, 9.03, 10.179], [9.588, 9.929, 8.142], [6.033, 7.0, 11.973], [4.868, 0.63, 11.31], [9.406, 10.042, 12.133], [7.849, 1.303, 7.892], [10.303, 8.498, 8.192], [2.657, 5.803, 8.452], [1.493, 5.909, 9.552], [7.112, 9.356, 7.51], [8.732, 4.411, 6.305], [4.313, 8.902, 7.689], [8.168, 8.371, 5.277], [0.975, 1.706, 9.363], [0.637, 1.679, 12.686], [0.098, 8.084, 9.725], [4.19, 2.051, 7.828], [7.878, 3.098, 5.812], [7.996, 8.877, 20.889], [4.489, 0.628, 23.98], [0.232, 6.504, 19.24], [8.072, 2.441, 15.902], [0.649, 4.191, 27.722], [4.862, 3.279, 22.467], [4.15, 4.192, 27.722], [0.65, 9.44, 27.723], [9.402, 1.782, 25.713], [3.998, 5.848, 23.943], [2.722, 3.88, 17.497], [7.65, 9.439, 27.722], [6.07, 7.432, 23.606], [4.79, 2.181, 20.583], [5.984, 2.018, 23.63], [4.151, 9.44, 27.722], [2.532, 7.5, 23.649], [5.901, 9.757, 25.903], [5.898, 1.784, 25.713], [9.401, 9.757, 25.902], [7.565, 0.776, 24.112], [9.167, 10.083, 19.479], [1.965, 7.612, 19.939], [2.399, 8.29, 27.293], [4.147, 7.0, 27.66], [0.91, 5.717, 23.975], [9.401, 3.04, 27.295], [9.14, 9.821, 22.443], [4.151, 5.625, 26.192], [7.652, 4.19, 27.723], [7.653, 6.998, 27.663], [4.152, 1.75, 27.67], [9.145, 7.859, 23.816], [2.4, 4.509, 25.904], [0.63, 8.282, 23.782], [0.352, 0.397, 23.977], [9.401, 4.504, 25.9], [5.901, 3.04, 27.296], [9.401, 8.289, 27.294], [0.106, 3.008, 23.588], [0.65, 6.998, 27.667], [4.152, 0.378, 26.197], [2.394, 7.036, 25.709], [6.222, 8.776, 21.96], [0.651, 1.749, 27.668], [8.196, 7.326, 19.514], [7.824, 5.077, 22.255], [4.238, 5.078, 18.25], [2.402, 1.787, 25.715], [5.521, 6.597, 19.064], [9.193, 1.436, 23.316], [2.4, 3.042, 27.297], [7.774, 5.978, 24.082], [4.338, 8.416, 23.727], [4.102, 5.083, 22.009], [5.902, 4.507, 25.905], [5.901, 7.033, 25.711], [4.536, 10.043, 22.296], [8.927, 1.891, 21.224], [5.973, 5.912, 22.085], [7.479, 8.621, 24.317], [7.652, 0.375, 26.195], [0.65, 5.627, 26.193], [5.697, 3.712, 17.541], [6.525, 9.36, 19.451], [7.65, 1.748, 27.665], [0.652, 0.377, 26.196], [7.383, 6.876, 16.956], [7.653, 5.624, 26.193], [9.404, 7.032, 25.711], [5.9, 8.29, 27.293], [2.402, 9.761, 25.906], [2.6, 6.632, 21.758], [4.666, 8.735, 17.425], [0.737, 4.392, 22.773], [9.311, 5.068, 17.278], [2.773, 1.263, 16.255], [9.289, 6.747, 18.244], [1.017, 5.35, 13.442], [9.749, 8.081, 17.324], [2.882, 6.422, 18.748], [1.382, 9.067, 18.555], [0.776, 0.862, 21.455], [0.467, 2.757, 16.461], [9.465, 3.528, 16.301], [2.468, 2.1, 17.675], [3.778, 8.688, 20.217], [5.839, 0.933, 16.83], [5.131, 8.342, 18.993], [8.12, 2.62, 19.819], [9.918, 4.869, 21.702], [0.448, 8.61, 21.063], [2.128, 7.732, 14.69], [6.255, 6.442, 15.699], [2.498, 9.406, 22.578], [0.076, 10.29, 18.368], [8.487, 7.193, 22.025], [3.856, 5.996, 13.42], [9.62, 5.422, 13.098], [0.756, 9.904, 22.323], [9.076, 2.691, 18.357], [6.007, 1.022, 21.868], [4.704, 6.012, 16.436], [2.31, 6.692, 13.379], [1.763, 7.457, 11.719], [4.314, 4.208, 20.12], [7.712, 3.266, 23.155], [8.153, 4.508, 12.399], [6.046, 7.853, 14.484], [6.136, 2.487, 16.256], [6.579, 1.847, 19.478], [6.885, 5.015, 15.014], [7.665, 4.276, 20.302], [9.613, 4.286, 14.666], [3.563, 0.855, 21.147], [3.843, 1.754, 18.721], [1.041, 1.352, 18.697], [5.146, 2.681, 14.904], [10.092, 0.066, 16.783], [2.244, 3.945, 22.003]]}, "structure_after_r2SCAN": {"cell_angstrom": [10.5, 10.5, 33.0], "elements": "Si O Si O O O O O O Si O O O O Si Si O Si O Si O O O O Si O Si Si O O Si O O Si Si Si O O O Si O Si O O O Si Si Si Si O O O O O O O O O O O Si Si O O Si O O Si O O O O Hf O O O O O O O O O O O Hf Hf Hf O Hf O O O O O Hf Hf O O Hf O Hf O O O Hf O O O O Hf Hf O O Hf O O O O Hf Hf O O Hf Hf O O Hf O O Hf O O O Hf Hf O O O Hf O Hf O Hf O O O Mo O O Mo O O O O O O Mo Mo O O Mo Mo O O O Mo O Mo O O Mo Mo O O O Mo O O O O O Mo O O O O O O O O O O", "tags": "111010101100101011100001100001100000100110101101111001101110001000011100111121222112111212221112212122221211222122212111211211122111122112212222111111111111111111111111111111111111111111111111", "positions_angstrom": [[5.781, 8.289, 12.965], [10.305, 1.011, 10.246], [3.816, 9.909, 11.496], [9.895, 1.526, 6.205], [6.134, 2.783, 12.307], [2.95, 8.216, 5.483], [4.295, 8.896, 12.674], [3.954, 6.67, 8.908], [8.619, 1.987, 12.121], [9.886, 1.055, 11.821], [7.539, 0.433, 5.436], [5.524, 9.154, 5.408], [2.395, 0.064, 11.871], [8.316, 4.594, 7.848], [8.054, 9.457, 11.434], [4.426, 3.384, 8.731], [3.408, 2.411, 12.565], [7.232, 4.434, 9.024], [1.929, 2.335, 10.501], [0.412, 2.685, 6.748], [1.203, 8.597, 7.394], [1.874, 0.763, 8.372], [1.94, 2.366, 6.332], [7.221, 5.769, 9.906], [6.842, 7.126, 10.606], [10.326, 4.081, 6.183], [7.068, 9.426, 5.878], [8.041, 10.284, 8.478], [0.317, 2.795, 8.377], [5.982, 8.061, 9.61], [2.096, 1.661, 11.984], [9.375, 7.399, 7.428], [2.1, 6.208, 6.977], [9.219, 7.242, 5.811], [4.06, 9.236, 6.138], [2.875, 1.327, 7.182], [8.76, 6.948, 13.685], [3.12, 4.274, 8.402], [8.546, 5.795, 5.486], [7.594, 3.146, 11.717], [6.846, 9.444, 12.516], [1.636, 7.568, 6.204], [8.212, 7.924, 10.94], [5.764, 4.244, 8.378], [7.593, 3.279, 10.104], [4.763, 2.233, 11.658], [8.265, 1.59, 6.314], [4.469, 8.18, 9.091], [0.741, 6.881, 10.602], [4.575, 3.045, 10.285], [7.705, 10.283, 10.058], [0.289, 7.352, 5.278], [3.415, 0.221, 6.139], [10.158, 5.989, 11.444], [3.635, 9.062, 10.143], [9.588, 9.929, 8.142], [6.026, 6.987, 12.004], [4.867, 0.64, 11.315], [9.392, 10.042, 12.133], [7.849, 1.303, 7.892], [10.303, 8.498, 8.192], [2.657, 5.803, 8.452], [1.497, 5.913, 9.564], [7.112, 9.356, 7.51], [8.732, 4.411, 6.305], [4.313, 8.902, 7.689], [8.168, 8.371, 5.277], [0.969, 1.703, 9.363], [0.628, 1.68, 12.683], [0.088, 8.072, 9.726], [4.19, 2.051, 7.828], [7.878, 3.098, 5.812], [7.478, 8.921, 20.993], [3.915, 0.631, 24.051], [-0.17, 6.54, 19.274], [7.685, 2.578, 15.854], [0.069, 4.19, 27.805], [4.26, 3.287, 22.565], [3.571, 4.19, 27.806], [0.07, 9.439, 27.806], [8.822, 1.781, 25.796], [3.397, 5.844, 24.032], [2.282, 3.99, 17.589], [7.07, 9.438, 27.805], [5.524, 7.459, 23.69], [4.243, 2.209, 20.688], [5.399, 2.023, 23.726], [3.572, 9.438, 27.806], [1.965, 7.514, 23.749], [5.321, 9.756, 25.986], [5.319, 1.783, 25.796], [8.822, 9.755, 25.985], [6.994, 0.802, 24.196], [8.688, 10.169, 19.552], [1.474, 7.684, 20.067], [1.82, 8.288, 27.376], [3.567, 6.998, 27.743], [0.313, 5.733, 24.054], [8.822, 3.039, 27.378], [8.567, 9.881, 22.502], [3.571, 5.624, 26.276], [7.073, 4.189, 27.806], [7.073, 6.997, 27.746], [3.572, 1.749, 27.753], [8.594, 7.865, 23.919], [1.82, 4.508, 25.987], [0.07, 8.314, 23.891], [-0.23, 0.425, 24.02], [8.822, 4.503, 25.983], [5.321, 3.038, 27.379], [8.822, 8.288, 27.377], [-0.466, 3.022, 23.661], [0.071, 6.997, 27.75], [3.572, 0.376, 26.28], [1.815, 7.034, 25.792], [5.695, 8.8, 22.051], [0.072, 1.748, 27.752], [7.8, 7.412, 19.584], [7.255, 5.101, 22.334], [3.808, 5.164, 18.358], [1.823, 1.786, 25.798], [5.136, 6.63, 19.16], [8.608, 1.469, 23.383], [1.821, 3.04, 27.38], [7.222, 5.988, 24.162], [3.78, 8.423, 23.804], [3.528, 5.1, 22.106], [5.322, 4.506, 25.988], [5.322, 7.032, 25.794], [3.976, 10.047, 22.359], [8.409, 1.968, 21.272], [5.399, 5.919, 22.193], [6.932, 8.634, 24.416], [7.072, 0.374, 26.278], [0.07, 5.625, 26.276], [5.279, 3.792, 17.606], [6.021, 9.389, 19.538], [7.071, 1.747, 27.748], [0.072, 0.376, 26.279], [6.996, 6.959, 17.046], [7.073, 5.623, 26.276], [8.824, 7.031, 25.794], [5.321, 8.289, 27.376], [1.822, 9.76, 25.989], [2.045, 6.664, 21.848], [4.156, 8.775, 17.564], [0.158, 4.41, 22.845], [8.883, 5.151, 17.334], [2.302, 1.383, 16.322], [8.874, 6.843, 18.31], [0.831, 5.77, 13.752], [9.352, 8.19, 17.421], [2.512, 6.575, 18.858], [0.918, 9.181, 18.722], [0.263, 0.822, 21.46], [0.024, 2.833, 16.596], [9.054, 3.64, 16.352], [2.002, 2.208, 17.75], [3.312, 8.734, 20.385], [5.521, 1.023, 16.902], [4.628, 8.353, 19.122], [7.581, 2.686, 19.871], [9.335, 4.892, 21.78], [-0.136, 8.575, 21.176], [2.099, 8.224, 14.627], [5.898, 6.507, 15.777], [1.938, 9.401, 22.629], [-0.384, 10.405, 18.489], [7.903, 7.224, 22.121], [3.723, 6.204, 13.692], [9.512, 5.553, 13.175], [0.197, 9.915, 22.404], [8.495, 2.773, 18.365], [5.445, 1.04, 21.953], [4.342, 6.12, 16.518], [2.226, 6.987, 13.502], [1.767, 7.474, 11.72], [3.81, 4.262, 20.198], [7.118, 3.284, 23.214], [8.155, 4.521, 12.404], [5.913, 7.904, 14.514], [5.76, 2.585, 16.321], [6.049, 1.892, 19.588], [6.552, 5.056, 15.156], [7.11, 4.328, 20.362], [9.397, 4.417, 14.726], [3.01, 0.878, 21.208], [3.367, 1.813, 18.783], [0.573, 1.487, 18.793], [4.759, 2.731, 14.972], [9.656, 0.153, 16.892], [1.659, 3.987, 22.047]]}, "run_times": ["melt and quench of 2 cells with the learned potential PET-MAD, 64 runs (192 atoms): 2,609 to 7,186 s each on 4 vCPUs (AMD EPYC, Intel Xeon).", "r²SCAN relaxation, 127 runs (192 atoms): 134 to 1,825 s each on 16 vCPUs (AMD EPYC, Intel Xeon).", "HSE06 single point, 4 runs (192 atoms): 673 to 874 s each on 16 vCPUs (AMD EPYC)."]}